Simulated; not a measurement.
{"film": "amorphous In–Ga–Zn oxide (In:Ga:Zn = 4:1:1)", "defect": "one H in an oxygen vacancy", "series": "Single H atoms in oxygen vacancies in amorphous In–Ga–Zn oxide (In:Ga:Zn = 4:1:1), from site to site", "method": "Plane-wave PAW DFT in our DFT code, at the one k-point (¼, ¼, ¼) and at the film's own fixed lattice. r²SCAN found the structures, with the middle of a smooth cutoff at 330 eV in the searches and then at 540 eV. HSE06, DD-PBE0 and HISS are single points at those structures, at 510 eV. DD-PBE0 has 1/ε∞ = 0.257 of exact exchange, by the film's calculated ε∞, and HISS is a double range-separated hybrid. An even number of electrons was relaxed without spin, and then tested for a lower magnetic state in r²SCAN, but in the hybrids only at saddles with a narrow gap. \"HSE06, relaxed\" is no single point, but has each structure converged again in HSE06. At each charge DFT relaxed starting structures about the site, and for a full shell that stayed there a learned potential proposed more. The lowest form at the site was taken, which needn't be the lowest in the cell. Where hops were searched, it then settled, step by step, into any lower minimum that it reaches with its electrons kept, either over less than 0.2 eV or, if that minimum is no hop away, by a way no higher than its lowest hop. Values are for the settled form unless they say otherwise. Only forms with the H on metal were searched, and a hydroxyl beside trapped electrons may lie lower. Further electrons count as the defect's if a metal within 4.2 Å of the H has a good share of them, so their trap may be a new bond beside it. Some starts at −1 moved metals or an O by 1 to 3 Å to make room for one, and how fast such a form arises is unknown. The learned potential followed up only the first round of those starts, and only where that gave a new or lower form. A formation energy has the Fermi level at the conduction edge, counts O from ½O₂ and H from ½H₂ at rest, and has Kumagai and Oba's correction for a charge's images. A level (q/q′) is the Fermi level at which those charges tie. Levels are counted from the same method's conduction edge in the perfect cell, with its atoms at rest, so a negative one is in the gap and a positive one in the band. That edge is at Γ, from a 2×2×2 mesh. Electrons that spread over more than a quarter of the atoms are the band's, and give no value. Atoms' shares and charges, lengths and harmonic wavenumbers are r²SCAN's. A free energy adds the ideal gas and three modes for each atom that comes or goes, and no other change in the film's vibrations or edges. To see whether the glass itself had relaxed, each full shell's form was undone, with any missing O put back in the best of up to 25 holes. A form one hop away wasn't, and may include such a gain. It's the end of one of the lowest few hops, and others may end lower. In, Ga and Zn count as bonded to O within 2.65, 2.35 and 2.5 Å, and to H within 2.45, 2.2 and 2.25. A bond to O is broken or made if it passes that by 0.15 Å on both sides. Coordinates are in Å from the O, the vacant site, the H or the middle of two H.", "film's_making": "The film is modelled by 7 cubic, periodic and stoichiometric cells of 174 atoms, with no surface and no hydrogen of their own. A learned potential cooled each from a melt, at 10 K/ps from 1,900 to 700 K, at no pressure. 1 more of this film's cells was dropped for beginning to crystallise. r²SCAN relaxed the cells to zero pressure, though a cube keeps a shear stress of about 1 GPa, and aged them: it put a vacancy (neutral, and +2) or a proton at each O, or a hydride beside each metal atom, relaxed, undid that and relaxed again, and kept any form that was over 0.04 eV lower with no O–O or metal–metal bond. A wider search can still find lower ones. A sputtered or ALD film isn't made so, and its structure may differ.", "known_errors": "At 34 sites r²SCAN's search was repeated with twice the effort and another seed. Of their 60 forms, 49 kept their energy within 0.05 eV. Seven came out lower, by up to 0.4 eV (about 30% of r²SCAN's gap), and four higher, by up to 0.75. Forms in five compositions were relaxed again in cells eight times as large, in r²SCAN at the lower cutoff and with no new search. Some bare vacancies then gave their electrons to the band, and fell by 0.4 to 1.5 eV (30% of r²SCAN's gap or more), so the small cell can hold forms that a film wouldn't. They were all three neutral ones whose filled level lay within 0.3 eV of the conduction edge, three of 13 from there to 0.7, and seven of nine at +1 within 0.6, but none of 13 deeper forms. With electrons kept at the defect, 39 levels moved by 0.05 eV (root mean square; 4% of that gap), and 81 formation energies by 0.06, but 20 others, in which more than five atoms move over 0.5 Å, by 0.18 (15%). At the same structures, 16 r²SCAN levels differed in VASP by 0.04 eV, and 40 formation energies by 0.07 (root mean squares; 3 and 5% of the gap). From each method's conduction edge, 29 levels lay on average 0.57 eV higher in r²SCAN than in the RPA with G₀W₀'s edge, and 0.40 higher in HSE06 (19 and 14% of G₀W₀'s gap). DD-PBE0's and HISS's differed from the RPA's by 2 and 5% of it (root mean squares), though their gaps are 17% wider. Those tests were made before starts that rearrange the film were added at −1. With about twice the starts, that form's energy then stayed within 0.05 eV at 11 of 16 sites, fell at two, by up to 0.7 eV (about half of r²SCAN's gap), and rose at three, by up to 0.5. In cells eight times as large, 20 forms with two electrons trapped beside one H were relaxed again too. Five of the nine whose filled level lay over r²SCAN's conduction edge or within 0.3 eV of it gave them to the band, but none of 11 deeper ones. With their electrons kept, their levels moved by 0.05 eV (root mean square; 3% of r²SCAN's gap). ", "lab_check": "We found no measured thermodynamic level or formation energy of this defect in an amorphous film, so those and their trends with composition are unchecked. In crystalline ZnO, r²SCAN makes H on an O site a shallow donor, as is observed. Five of hydrogen's harmonic wavenumbers in crystalline ZnO and In₂O₃ were 5.3% from measured ones in r²SCAN (root mean square, with the stretches' anharmonicity taken out), which just misses our bar of 5%. This defect's two were 8% low and 5% high. HSE06's gap of amorphous InGaZnO₄ is 21% under measured ones, and DD-PBE0's and HISS's are 8 to 9% over.", "cell": {"atoms": "In48 Ga12 Zn12 O102", "side_Å": 13.24, "film's_density_g/cm³": 6.37}, "site": "cell 7, site 106 (In3), an O that was chosen at random, apart from its cell's others", "that_O_in_the_perfect_film": {"its_metals_(and_how_many_O_each_has)": "In at 2.08 Å (5 O), In at 2.12 Å (6 O), In at 2.13 Å (6 O)", "Bader_charge_e": -1.28, "electron's_potential_energy_over_the_mean_at_O_eV": 0.57, "atoms_within_3.5_Å_xyz": "O 0.00 0.00 0.00; In 1.16 1.26 1.18; In -0.01 -1.44 -1.56; In -1.79 0.71 0.92; O -0.67 2.32 1.85; O -1.96 -1.19 2.02; O 1.55 2.65 -0.34; O -1.53 -0.36 -2.76; O -3.19 -0.25 -0.30; O -1.20 -3.00 -0.50; O 0.57 -0.37 3.25; O 3.08 0.34 1.27; O 1.59 -1.02 -2.91"}, "cell's_gap_eV": {"r²SCAN": 1.05, "HSE06": 2.12, "DD-PBE0": 2.87, "HISS": 3.0, "HSE06, relaxed": 2.22}, "calculated_static_permittivity_in_the_correction": 14.0, "charges": [{"charge": "+1", "starting_structures": "28", "hydrogen_is": "H on metal", "hydrogen": [{"nearest_O_Å": 2.661, "its_metals": "In at 1.84 Å (5 O), In at 2.00 Å (5 O)", "Bader_charge_e": -0.42}], "from_the_chosen_site_Å": 0.42, "film's_change": {"furthest_move": "Zn by 1.48 Å", "move_over_0.5_Å": "1 Zn, 10 O and 3 In", "bonds_broken": "5 In–O and 2 Zn–O", "bonds_made": "8 In–O and 2 Zn–O"}, "atoms_within_3.5_Å_xyz": "H 0.00 0.00 0.00; In 1.05 1.08 1.06; In -1.82 0.43 0.70; O -1.66 -1.62 1.31; O -0.82 2.07 1.75; O 1.45 2.40 -0.50; O 0.61 -0.46 -2.95; O 0.51 -0.62 2.97; O -2.16 2.22 -0.55; O 2.97 0.06 1.13; O -3.17 -0.48 -0.64; In -0.32 -2.23 -2.42", "H's_wavenumbers_cm⁻¹": [1398, 1020, 612], "formation_energy_eV": {"r²SCAN": 1.96, "HSE06": 2.27, "DD-PBE0": 2.63, "HISS": 3.27, "HSE06, relaxed": 2.34}, "of_which_the_images'_correction_in_r²SCAN_eV": 0.07, "a_lower_form_one_hop_away": {"hop": "from H on metal to a hydroxyl", "barrier_in_r²SCAN_eV": 1.26, "formation_energy_eV": {"r²SCAN": 1.64, "HSE06": 1.87, "DD-PBE0": 2.26, "HISS": 2.95, "HSE06, relaxed": 1.89}}, "to_add_for_a_free_energy_eV": {"note": "Those two gases can't be in equilibrium together. In H₂, water sets a far lower potential for O, which wasn't calculated."}}, {"charge": "0", "starting_structures": "11, of which 7 gave electrons to the conduction band", "hydrogen_is": "H on metal", "hydrogen": [{"nearest_O_Å": 2.571, "its_metals": "In at 1.81 Å (4 O), In at 2.32 Å (4 O)", "Bader_charge_e": -0.44}], "trapped_electrons": {"of_the_highest_filled_level": "In with 5 O has 14% (and gains 0.26 e), In with 5 O has 11% (and gains 0.24 e), In with 5 O has 5% (and gains 0.15 e)", "closest_of_those_metals": "In–In at 3.00 Å, against 3.01 in the perfect film"}, "from_the_chosen_site_Å": 2.85, "film's_change": {"furthest_move": "O by 0.90 Å", "move_over_0.5_Å": "2 O", "bonds_broken": "1 In–O", "bonds_made": "1 In–O and 1 Zn–O"}, "trapped_electrons'_Kohn–Sham_level_eV": {"r²SCAN": 0.22, "HSE06": -0.07, "DD-PBE0": -0.72, "HISS": -0.43, "HSE06, relaxed": -0.26}, "formation_energy_eV": {"r²SCAN": 4.75, "HSE06": 4.77, "DD-PBE0": 4.82, "HISS": 5.32, "HSE06, relaxed": 4.75}}, {"charge": "−1", "starting_structures": "98, of which 63 gave electrons to the conduction band and 1 trapped their charge elsewhere in the film", "hydrogen_is": "H on metal", "hydrogen": [{"nearest_O_Å": 2.988, "its_metals": "In at 1.75 Å (5 O), In at 2.14 Å (3 O)", "Bader_charge_e": -0.41}], "trapped_electrons": {"of_the_highest_filled_level": "In with 4 O has 15% (and gains 0.54 e), In with 3 O has 15% (and gains 0.69 e)", "closest_of_those_metals": "In–In at 2.64 Å, against 3.01 in the perfect film"}, "from_the_chosen_site_Å": 0.96, "film's_change": {"furthest_move": "O by 1.33 Å", "move_over_0.5_Å": "10 O, 1 Ga and 5 In", "bonds_broken": "5 In–O, 2 Ga–O and 1 Zn–O", "bonds_made": "8 In–O and 2 Ga–O"}, "atoms_within_3.5_Å_xyz": "H 0.00 0.00 0.00; In -0.12 -1.18 -1.29; In -1.32 0.89 1.42; O -2.95 0.44 0.17; O -1.57 -2.58 -0.20; O 1.89 -0.64 -2.34; O -1.64 -0.14 -2.61; In 0.72 2.50 1.83; O 1.18 -2.88 -0.88; O -1.98 -0.79 2.46", "H's_wavenumbers_cm⁻¹": [1677, 658, 460], "trapped_electrons'_Kohn–Sham_level_eV": {"r²SCAN": -0.39, "HSE06": -1.03, "DD-PBE0": -1.74, "HISS": -1.62, "HSE06, relaxed": -1.12}, "formation_energy_eV": {"r²SCAN": 3.84, "HSE06": 3.59, "DD-PBE0": 3.28, "HISS": 3.67, "HSE06, relaxed": 3.56}, "of_which_the_images'_correction_in_r²SCAN_eV": 0.12, "to_add_for_a_free_energy_eV": {"note": "Those two gases can't be in equilibrium together. In H₂, water sets a far lower potential for O, which wasn't calculated."}}], "level_(+1/−1)_from_the_conduction_edge_eV": {"r²SCAN": 0.94, "HSE06": 0.66, "DD-PBE0": 0.33, "HISS": 0.2, "HSE06, relaxed": 0.61}, "that_level_with_the_lower_forms_one_hop_away_eV": {"r²SCAN": 1.1, "HSE06": 0.86, "DD-PBE0": 0.51, "HISS": 0.36, "HSE06, relaxed": 0.84}, "stable_charge_at_the_conduction_edge,_before_any_hop": {"r²SCAN": "+1", "HSE06": "+1", "DD-PBE0": "+1", "HISS": "+1", "HSE06, relaxed": "+1"}, "those_methods_agree_on_it": true, "formation_energy_of_this_site's_vacancy_with_no_H,_before_any_settling_elsewhere,_by_charge_eV": {"+2": {"r²SCAN": 2.34, "HSE06": 2.66, "DD-PBE0": 3.36, "HISS": 3.96, "HSE06, relaxed": 2.76}, "0": {"r²SCAN": 3.19, "HSE06": 3.08, "DD-PBE0": 3.11, "HISS": 3.53, "HSE06, relaxed": 3.08}}, "energy_of_filling_it_from_H₂,_for_each_H,_with_electrons_at_the_conduction_edge_eV": {"from charge 0 to +1": {"r²SCAN": -1.23, "HSE06": -0.81, "DD-PBE0": -0.48, "HISS": -0.26, "HSE06, relaxed": -0.73}, "from charge +2 to +1": {"r²SCAN": -0.38, "HSE06": -0.39, "DD-PBE0": -0.73, "HISS": -0.7, "HSE06, relaxed": -0.42}}, "notes": ["At charge 0, in r²SCAN, HSE06, HISS and relaxed HSE06, the highest filled level lies over the conduction edge or within 0.6 eV of it, so in a larger cell the band may take its electrons.", "At charge 0, the form given is a separate and much higher structure, and not the lowest charge's form with one electron fewer, so no level is taken from it.", "At charge −1, the film doesn't go back once the defect is undone, but in r²SCAN stays 0.25 eV over where it began."], "note_on_the_runs": "A run of rough relaxations has up to four, with the time of all and the steps of the longest.", "run_times": ["rough r²SCAN relaxations of a search, in our DFT code, 19 runs (174 atoms): 68 to 741 s each on 8 vCPUs (AMD EPYC).", "relaxations with a learned potential, and not DFT, 2 runs (174 atoms): 4 to 7 s each on one shared H100.", "rough r²SCAN relaxations of a search, in our DFT code, 56 runs (174 atoms): 199 to 2,373 s each on 4 vCPUs (AMD EPYC, AMD EPYC 9755, Intel Xeon).", "r²SCAN relaxation and single point, in our DFT code, 6 runs (174 atoms): 254 to 662 s each on 8 vCPUs (AMD EPYC, AMD EPYC 9755, Intel Xeon).", "single points in HSE06, DD-PBE0, HISS, with the search for lower states, in our DFT code, 3 runs (174 atoms): 41 to 147 s each on one H100.", "HSE06 relaxation and single point, in our DFT code, 3 runs (174 atoms): 28 to 63 s each on one H100.", "single points in HSE06, DD-PBE0, HISS, with the search for lower states, in our DFT code, 2 runs (174 atoms): 43 to 56 s each on one H200.", "HSE06 relaxation and single point, in our DFT code, 2 runs (174 atoms): 23 to 33 s each on one H200.", "r²SCAN force constants by finite differences, in our DFT code, 3 runs (174 atoms): 248 to 295 s each on 8 vCPUs (AMD EPYC, AMD EPYC 9755).", "the molecule O₂ in each method, in our DFT code (2 atoms): 58 s on one H200.", "the molecule H₂ in each method, in our DFT code (2 atoms): 136 s on one H200.", "rough r²SCAN relaxations of a search, in our DFT code (174 atoms): 11 s on one H200.", "r²SCAN relaxation and single point, in our DFT code (174 atoms): 15 s on one H200.", "single points in r²SCAN, HSE06, DD-PBE0, HISS, with the search for lower states, in our DFT code (174 atoms): 137 s on one H200.", "single points in HSE06, with the search for lower states, in our DFT code (174 atoms): 41 s on one H200."]}